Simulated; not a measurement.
{"formula": "Rb3Y2CrSe6", "space_group": "C2/m", "property": "Bader charges", "method": {"name": "r²SCAN+rVV10, with Bader's analysis of the density", "program": "our DFT code", "known_error": "In our tests on over 100 crystals, our DFT code's and VASP's mean charges of an element differed by 0.01 e in the median, and by about 0.3 e at most, in perchlorates, where our DFT code's match a calculation with all the electrons."}, "notes": ["A Bader charge is not an oxidation state: in a salt it's usually smaller, and in an alloy it also counts how the atoms share the space.", "Our own script averages the atoms' charges, and gives any maximum of the density on a bond between two like atoms of a non-metal or metalloid to those atoms.", "The remaining notes are on the crystal's structure and ground state.", "Without a U, the gap in r²SCAN+rVV10 of a compound with moments on an open d shell can be several times too narrow.", "r²SCAN+rVV10 can choose the wrong magnetic order, or give one to a crystal that really has none."], "caution": "The crystal's structure or ground state is in some doubt; see the notes after the results.", "structure": {"cell": {"a": 7.062, "b": 12.237, "c": 8.209, "beta": 106.76}, "sites": [["Rb", "2a", 0, 0, 0], ["Rb", "4g", 0, 0.3263, 0], ["Y", "4h", 0, 0.166, 0.5], ["Cr", "2d", 0, 0.5, 0.5], ["Se", "4i", 0.2553, 0, 0.692], ["Se", "8j", 0.2175, 0.3454, 0.6889]], "relaxed_in": "r²SCAN+rVV10", "starting_structure": "a calculated one from the Alexandria database"}, "values": {"mean_charges_e": {"Rb": 0.78, "Y": 1.97, "Cr": 1.32, "Se": -1.27}, "mean_basin_volumes_Å3": {"Rb": 27.6, "Y": 15.2, "Cr": 11.6, "Se": 35.8}}, "ground_state": {"method": "r²SCAN+rVV10", "program": "our DFT code", "energy_above_hull_meV_per_atom": 43, "magnetic_order": "ferromagnetic", "kind_of_order_is_decided_in_this_method": false}, "notes_on_the_results": {"notes": ["The remaining notes are on the crystal's structure and ground state.", "The magnetic order is undecided, since the lowest states are too close to rank with confidence.", "The gap depends on the order: in r²SCAN+rVV10 and on the same k-points, another state, with opposed spins and no net moment, has a gap that is 0.07 eV wider."]}, "run_times": {"this_property": ["Our DFT code, r²SCAN+rVV10 single point with Bader charges (12 atoms, 108 k-points, spin-polarised): 34 s on 16 vCPUs (Intel Xeon)."]}}